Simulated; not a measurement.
{"formula": "C9H3F5O2", "space_group": "P-1", "property": "orbital make-up of the electronic states", "method": {"name": "r²SCAN+rVV10, with Löwdin's projections of the states", "program": "our DFT code", "known_error": "In our tests on 61 crystals, our DFT code and VASP agreed within 0.05 eV on a centre and 1 point on a share nine times in ten, but another choice of orbitals often changes a share by 10 to 60% of itself, and typically moves a centre by 0.1 eV, or by 0.3 for an early metal's d and 0.7 for a metal's p."}, "notes": ["Our DFT code projects the states on free atoms' orbitals, made orthogonal by Löwdin's method, and our own script averages over energy, so counts and shares are approximate.", "A shell's centre is the mean energy of the middle 80% of its filled states, over all its element's atoms, and its marks are the means around their 10% and 90% points. Its count includes its share of the bonds, so a formally empty shell has one too.", "What a shell has below the lowest energy that is counted, as in the 2s bands of N, O and F, is left out, so its count can be short.", "Energies are from the valence-band top, and states are counted down to −12 eV. A shell may have gaps between its marks, so its centre is a mean and needn't be a level. Weight in a distant band can pull a mark far out, and the centre too.", "The shares of the highest filled and the lowest empty state are means over any states that are degenerate with them. Those within 0.3 eV can differ, since a flatter band nearby can outweigh that state.", "The rest of the states lies in shells that aren't named, such as most elements' outer s, or in no orbital, as between the atoms.", "The remaining notes are on the crystal's structure and ground state.", "In a crystal of molecules, the gap in r²SCAN+rVV10 was typically 35 to 45% narrower than by G₀W₀ in our tests."], "values": {"filled_shells": {"C 2p": {"electrons_per_atom": 2.4, "centre_eV": -5.46, "lower_mark_eV": -9.9, "upper_mark_eV": -0.7}, "H 1s": {"electrons_per_atom": 0.6, "centre_eV": -6.01, "lower_mark_eV": -9.8, "upper_mark_eV": -3.1}, "O 2p": {"electrons_per_atom": 4.6, "centre_eV": -3.75, "lower_mark_eV": -8.1, "upper_mark_eV": -1.0}, "F 2p": {"electrons_per_atom": 5.2, "centre_eV": -6.22, "lower_mark_eV": -9.4, "upper_mark_eV": -3.4}}, "shares_within_0.3_eV_of_the_valence_band_top_percent": {"C 2p": 80, "F 2p": 15, "O 2p": 5, "the rest": 1}, "shares_within_0.3_eV_of_the_conduction_band_bottom_percent": {"C 2p": 82, "O 2p": 11, "F 2p": 4, "the rest": 3}, "shares_of_the_highest_filled_state_percent": {"C 2p": 78, "F 2p": 19, "O 2p": 2, "the rest": 1}, "shares_of_the_lowest_empty_state_percent": {"C 2p": 83, "O 2p": 10, "F 2p": 5, "the rest": 3}}, "structure": {"cell": {"a": 4.268, "b": 7.463, "c": 12.717, "alpha": 94.28, "beta": 92.34, "gamma": 103.95}, "sites": [["C", "2i", 0.004, 0.1153, 0.2907], ["C", "2i", 0.0219, 0.7397, 0.7678], ["C", "2i", 0.0266, 0.2217, 0.9326], ["C", "2i", 0.0503, 0.3968, 0.8845], ["C", "2i", 0.1673, 0.5947, 0.1933], ["C", "2i", 0.1866, 0.4374, 0.2509], ["C", "2i", 0.2464, 0.1406, 0.3702], ["C", "2i", 0.4276, 0.4574, 0.3325], ["C", "2i", 0.4607, 0.3131, 0.391], ["H", "2i", 0.2471, 0.5116, 0.9152], ["H", "2i", 0.2303, 0.1085, 0.037], ["H", "2i", 0.3509, 0.7211, 0.2169], ["O", "2i", 0.1862, 0.9207, 0.0933], ["O", "2i", 0.2573, 0.2325, 0.0068], ["F", "2i", 0.2067, 0.0483, 0.7274], ["F", "2i", 0.2598, 0.7743, 0.843], ["F", "2i", 0.2708, 0.0003, 0.4252], ["F", "2i", 0.3009, 0.6608, 0.5343], ["F", "2i", 0.3611, 0.3797, 0.6441]], "relaxed_in": "r²SCAN+rVV10", "starting_structure": "a measured one from the Crystallography Open Database"}, "ground_state": {"method": "r²SCAN+rVV10", "program": "our DFT code", "energy_above_hull_meV_per_atom": 306, "magnetic_order": "none"}, "notes_on_the_results": {"notes": ["The remaining notes are on the crystal's structure and ground state.", "Its volume ends 5% smaller than in the measured structure from which it began. The calculation leaves out thermal and zero-point expansion."]}, "run_times": {"this_property": ["Our DFT code, r²SCAN+rVV10 single point with density of states (38 atoms, 72 k-points, 560-point k-mesh for the density of states): 82 s on 16 vCPUs (AMD EPYC)."]}}